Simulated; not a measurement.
{"step": "CH3O* → CH3* + O*", "face": "NiSi(111)", "about": "Part of a network of reactions for the thermal atomic layer deposition of NiSi on itself. The slab was cut from the crystal at rev-vdW-DF2's lattice (a = 5.156, b = 3.364, c = 5.600 Å), and is 8.2 Å thick, with its lowest 57% of atoms held and Ni and Si outermost. In rev-vdW-DF2 it had the lowest surface energy, by only 1 to 3%, of 39 endings of 9 low-index faces that aren't polar, each in its smallest cell, at chemical potentials midway between those of the film's equilibria with its two neighbouring solids. In rev-vdW-DF2's tests of this slab with Cl, CO and an adatom, a finer k-mesh than the energies' moved an energy of adsorption by up to 0.01 eV (0.8%), a wider cell (where the site was the same) by 0.009 eV (0.7%), and more held layers by 0.03 eV (2.3%), where the percentages are of those energies' mean size.", "method": "Plane-wave PAW DFT in our DFT code. rev-vdW-DF2 made the structures and vibrations, from starts that learned potentials proposed, and r²SCAN+rVV10, optB88-vdW and RPBE are single points on those structures. optB88-vdW is close kin to rev-vdW-DF2, so their agreement shows little, and RPBE has no dispersion, so it binds large fragments too weakly. A star marks what is adsorbed. Each fragment is alone in its cell on a clean face, where a film that grows is crowded and rough. Energies are electronic, with no zero-point energy unless they say so. The slab is Ni42Si48, with its lowest 51 atoms held, in a cell of 1.16 nm² by 25 Å, with a dipole correction. Its k-mesh is 2×2 shifted for structures and 3×3 shifted for energies, which are extrapolated from a Gaussian smearing of 0.2 eV. Each energy had a search for lower electronic states. rev-vdW-DF2's also tested for a magnet, and the other methods have spin only where it found one. Wavenumbers are with the slab held still, so by the reduced mass the stretch of a bond to one of its atoms is too low, by up to about half where that atom is much the lighter. Reactants and products are each at their lowest found, and apart, from runs that aren't among those timed here. Atoms count as bonded within 1.22 times the sum of their covalent radii plus 0.1 Å, and hollows of different stacking aren't told apart.", "search": "The learned potential PET-MAD began 18 scans and 40 guesses with the bonds half made, and refined the lowest, which it also tried at 24 other places. Another learned potential climbed from 32 copies of the lowest tops. DFT tried 3 of the lowest paths, and a lower one may exist. Moves between sites and conformers are taken to be faster than the step. One calculator jumped between all these structures, which is the likely cause of any warning on its trajectory's energy.", "known_errors": ["Against 15 barriers of small molecules on Ru, Rh, Ir and NiAl, derived from measurements (three are those of functionals that match molecular beams, one of them RPBE), the mean absolute error was 0.41 eV (46% of the mean size) in rev-vdW-DF2, 0.50 (55%) in r²SCAN+rVV10, 0.35 (39%) in optB88-vdW and 0.16 (18%) in RPBE. On average rev-vdW-DF2 put the 7 from the gas 0.56 eV (77%) too low, the 5 splittings on the surface 0.29 eV (31%) too low and the 3 recombinations 0.28 eV (22%) too high. In rev-vdW-DF2, 29 differences between them of over 0.2 eV (0.87 on average) were 58% off, and 86% had the right sign. So rev-vdW-DF2 missed our pass mark (0.2 eV and 25%, with differences under 50% off and 85% right in sign). RPBE met it. Trends between faces are barely tested. No measured case had a halogen, a precursor or a large ligand, or was on Mo or a silicide.", "A random 162 steps were searched again on PET-MAD alone, about three times as hard and from another seed. In rev-vdW-DF2 its top was over 0.1 eV lower (about 14% of a typical barrier) in 24, and that much higher in 11. Only 10 of the lower ones were converged saddles that lead to the products, and those were at most 0.5 eV lower.", "As a test of the program alone, VASP made r²SCAN+rVV10 single points on the same structures for 1099 steps of smaller fragments without spin. Its barriers differed from our DFT code's by a mean 0.004 eV (0.6% of their mean size), and by at most 0.03."], "outcome": "The top is a saddle that was converged on DFT's forces, with a negative curvature along its mode. DFT relaxations from its two sides gave the structures before and after it. Those could stop at 0.05 eV/Å, so either may be a shelf and no true minimum.", "top_above_the_reactants_eV": {"rev-vdW-DF2": 1.57, "r²SCAN+rVV10": 1.56, "optB88-vdW": 1.51, "RPBE": 1.65, "range": "0.14 eV, 9% of their mean size (0.06 eV without RPBE)"}, "reaction_energy_eV": {"rev-vdW-DF2": -1.38, "r²SCAN+rVV10": -1.55, "optB88-vdW": -1.39, "RPBE": -1.27, "range": "0.28 eV, 20% of their mean size (0.17 eV without RPBE)", "signs": "agree"}, "rates": {"about": "By transition-state theory, at kT/h over the highest in free energy of the top and the two sides, with no tunnelling, diffusion or count of equivalent paths. Where two fragments meet, a constant is per site, and is to be multiplied by both coverages. The adsorbate's atoms vibrate harmonically on a rigid slab, with imaginary modes and those under 50 cm⁻¹ raised to that, which understates the entropy of what is loosely bound.", "°C": [200, 300, 400], "forward": {"rev-vdW-DF2_zero_point_change_to_the_top_eV": -0.14, "rev-vdW-DF2_prefactor_over_the_top_at_300_°C_per_s": "1.4e+13", "log10_rate_constant_per_s": {"rev-vdW-DF2": [-2.1, 0.7, 2.6], "r²SCAN+rVV10": [-2.1, 0.7, 2.6], "optB88-vdW": [-1.6, 1.1, 3.0], "RPBE": [-3.0, -0.1, 2.0], "range": [1.4, 1.2, 1.0], "range_without_RPBE": [0.5, 0.4, 0.4]}}, "backward": {"rev-vdW-DF2_zero_point_change_to_the_top_eV": -0.08, "rev-vdW-DF2_prefactor_over_the_top_at_300_°C_per_s": "4.9e+13", "log10_rate_constant_per_s": {"rev-vdW-DF2": [-16.9, -11.5, -7.7], "r²SCAN+rVV10": [-18.8, -13.0, -9.0], "optB88-vdW": [-16.6, -11.2, -7.4], "RPBE": [-16.7, -11.3, -7.5], "range": [2.2, 1.8, 1.6], "range_without_RPBE": [2.2, 1.8, 1.6]}}}, "in_rev-vdW-DF2": {"apart": {"CH3O*": "O to 1 Si", "CH3*": "C to 1 Si", "O*": "O to 2 Si"}, "along_the_path": {"before": {"eV_against_the_top_on_the_structures_mesh": -1.13, "parting_C1–O5_Å": 1.46, "bonded": "O to 2 Si"}, "top": {"eV_against_the_top_on_the_structures_mesh": 0.0, "parting_C1–O5_Å": 2.21, "bonded": "O to 2 Si"}, "after": {"eV_against_the_top_on_the_structures_mesh": -2.11, "parting_C1–O5_Å": 3.21, "bonded": "C to 1 Si; O to 2 Si"}}, "at_the_top": {"bonds_to_the_slab_Å": {"O5–Si(s)": [1.74, 1.74]}, "own_bonds_Å": {"C1–H2": 1.09, "C1–H3": 1.09, "C1–H4": 1.09}, "bader_charge_e": -1.34, "bader_charges_e": {"C1": -0.0, "H2": 0.07, "H3": 0.06, "H4": 0.05, "O5": -1.52}, "work_function_eV": {"clean": 4.92, "with_it": 4.62}, "moment_of_the_cell_μB": 0.61, "largest_move_of_a_slab_atom_Å": 0.12, "wavenumbers_cm-1": "296i 62 71 86 230 404 464 508 558 824 1360 1361 3020 3191 3207", "structure_Å": "C1 0.00 0.00 2.60; H2 0.78 0.40 3.24; H3 -0.96 0.51 2.53; H4 0.07 -1.04 2.27; O5 0.90 0.95 0.82; Si(s) 0.17 2.09 -0.26; Si(s) 1.92 0.01 -0.23"}}, "run_times": ["a search for a fragment's poses with the learned potential PET-MAD (95 atoms): 222 s on 16 vCPUs (AMD EPYC).", "a search for a step's saddles with the learned potential PET-MAD (95 atoms): 1,856 s on 16 vCPUs (AMD EPYC).", "rev-vdW-DF2 search for a saddle and its ends in our DFT code, with the learned potential PET-MAD choosing the steps, 3 runs (95 atoms): 840 to 1,023 s each on 16 vCPUs (AMD EPYC).", "rev-vdW-DF2 relaxation of a slab in our DFT code (90 atoms): 40 s on 16 vCPUs (AMD EPYC).", "rev-vdW-DF2 single point on a slab in our DFT code, with a search for lower electronic states, 4 runs (90 to 95 atoms): 27 to 476 s each on 16 vCPUs (AMD EPYC).", "r²SCAN+rVV10 single point on a slab in our DFT code, with a search for lower electronic states, 3 runs (90 to 95 atoms): 126 to 443 s each on 16 vCPUs (AMD EPYC).", "optB88-vdW single point on a slab in our DFT code, with a search for lower electronic states, 3 runs (90 to 95 atoms): 44 to 314 s each on 16 vCPUs (AMD EPYC).", "RPBE single point on a slab in our DFT code, with a search for lower electronic states, 3 runs (90 to 95 atoms): 29 to 231 s each on 16 vCPUs (AMD EPYC).", "searches for saddles and their ends with a learned potential, and not DFT (95 atoms): 49 s on one shared H100.", "rev-vdW-DF2 force constants of an adsorbate by finite differences in our DFT code, 2 runs (95 atoms): 637 to 843 s each on 16 vCPUs (AMD EPYC)."]}